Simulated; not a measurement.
{"formula": "Tl2TiGe3O9", "space_group": "P6_3/m", "property": "band gap under pressure", "method": {"name": "r²SCAN, from cells of slightly less and more volume with the shape and atoms relaxed, at 0 K", "program": "dft", "known_error": "In our tests of r²SCAN on nine mostly stiff crystals without moments, the gap's dE/d ln V was on average 1.0 eV from the measured one and its dE/dP 7 meV per GPa, though a soft crystal's error per GPa can be many times that."}, "notes": ["The slopes leave out spin–orbit coupling, which can change them.", "The remaining notes are on the crystal's structure and ground state.", "In a wide-gap oxide of Ti, V, Nb, Ta, Mo or W, the gap in r²SCAN is typically 0 to 15% below the measured edge of absorption, by our tests."], "values": {"gap_slope_with_pressure_meV_per_GPa": -27.7, "gap_slope_with_log_volume_eV": 2.02, "least_direct_gap_slope_with_log_volume_eV": 2.02, "hydrostatic_bulk_modulus_GPa": 73.1}, "structure": {"cell": {"a": 6.991, "c": 10.364}, "sites": [["Tl", "4f", "1/3", "2/3", 0.0553], ["Ti", "2b", 0, 0, 0], ["Ge", "6h", 0.3669, 0.1221, 0.25], ["O", "6h", 0.476, 0.4108, 0.25], ["O", "12i", 0.0027, 0.7716, 0.6078]], "relaxed_in": "r²SCAN", "starting_structure": "a measured one from the Crystallography Open Database"}, "ground_state": {"method": "r²SCAN", "program": "dft", "energy_above_hull_meV_per_atom": 2, "band_gap_eV": 3.11, "band_gap_with_spin_orbit_eV": 3.05, "magnetic_order": "none"}, "notes_on_the_results": {"notes": ["With 2% less and more volume (steps of 0.02 in ln V), and the shape and atoms relaxed, the pressure changes by +1.53 and −1.39 GPa, which is a bulk modulus of 73.1 GPa. Each 1% of volume changes a by 0.41% and c by 0.17%.", "The r²SCAN gap changes by −43 meV when squeezed and by +38 meV when stretched, so dE/d ln V is 2.02 eV and dE/dP is −27.7 meV per GPa.", "The gap stays direct, so the least direct gap has nearly the same slope."]}, "run_times": {"this_property": ["r²SCAN relaxation in a fixed cell, 5 runs (30 atoms, 108 k-points): from 15 s (1 step) to 29 s (5 steps) on 16 vCPUs (AMD EPYC), summing to 1.8 min.", "r²SCAN single point with band energies, 3 runs (30 atoms, 48 k-points): from 11 s (bands at 29 k-points) to 16 s (bands at 43 k-points) on 16 vCPUs (AMD EPYC), summing to 39 s.", "Together these used 39 vCPU-minutes."]}}